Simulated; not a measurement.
{"formula": "Ti2VIr", "space_group": "Ama2", "property": "surface energy and work function", "of": {"face": "(0 1 1)", "terminations": ["Ti, with TiVIr at 1.22 Å beneath it as cut", "Ti2Ir, with V at 1.22 Å beneath it as cut"]}, "method": {"name": "r²SCAN on a slab", "program": "dft", "known_error": "In our r²SCAN tests on four faces of Fe and Ni, work functions were 0.25 to 1.0 eV too low, and Fe's mean surface energy matched measurement; other magnets' are untested."}, "notes": ["The slab was started in the crystal's magnetic order, and no other was tried at the face.", "The surface stress is rough: in our test on one face of a metal, it went from 0.8 to 1.9 N/m with the mesh and the thickness.", "The moments are sizes, for each element's outermost atoms, however deep those lie. Each is within a sphere whose radius is about 0.4 of its atom's shortest bond, so a change in that bond at the face changes the value by that alone.", "The cut breaks 24.7 Ti–Ti (3.00 to 3.01 Å), 20.5 Ti–Ir (2.75 to 2.78 Å), 12.3 Ti–V (2.46 to 3.00 Å) and 4.1 V–Ir (2.73 Å) bonds per nm², for the two new faces together.", "The slab's two sides differ, so its energy and stress are their means, and any pair of numbers is in the order of the terminations.", "The slab is bare and stoichiometric. A learned potential (PET-OMat) chose its cut and starting positions, from which r²SCAN relaxed it, with its middle held. A reconstruction may have been missed, and no other thickness was tried.", "The values leave out spin–orbit coupling.", "The remaining notes are on the crystal's structure and ground state.", "r²SCAN can give a metal moments that are too large, or that the real one lacks, and can choose the wrong order."], "values": {"mean_surface_energy_J_per_m2": 2.52, "work_function_eV": [3.49, 4.26], "mean_tensile_surface_stress_averaged_over_directions_N_per_m": 1.6, "outer_atoms_move_out_from_slab_middle_A": [{"Ti": -0.1}, {"Ir": -0.17, "Ti": -0.1}], "moment_within_spheres_of_topmost_atoms_μB": [{"V": 1.09}, {"V": 1.67}], "their_moment_within_spheres_in_the_crystal_μB": [{"V": 0.71}, {"V": 0.71}]}, "structure": {"cell": {"a": 4.972, "b": 6.928, "c": 6.914}, "sites": [["Ti", "4a", 0, 0, 0], ["Ti", "4b", 0.25, 0.1242, 0.3754], ["V", "4b", 0.25, 0.3746, 0.124], ["Ir", "4b", 0.25, 0.2473, 0.7499]], "relaxed_in": "r²SCAN", "starting_structure": "a calculated one from the Open Quantum Materials Database", "slab": {"atoms": 48, "thickness_A": 14.7, "surface_cell": {"a": 4.97, "b": 9.79, "gamma": 90.0}}}, "ground_state": {"method": "r²SCAN", "program": "dft", "energy_above_hull_meV_per_atom": 77, "magnetic_order": "antiferromagnetic"}, "notes_on_the_results": {"notes": ["Another cut of this face gives 2.55 J/m², as the mean of its two sides.", "The remaining notes are on the crystal's structure and ground state.", "The crystal lies 77 meV per atom above another structure of this formula, one from the Materials Project in space group Fm-3m."]}, "run_times": {"this_property": ["The learned potential PET-OMat, first guess at the structure, which DFT may not use (16 atoms): 9 s on 4 vCPUs (AMD EPYC).", "The learned potential PET-OMat, screening and relaxations of candidate slabs, 3 runs (at most 96 atoms): from 71 s (1 face) to 2.2 min (15 faces) on 16 vCPUs, summing to 4.6 min.", "r²SCAN relaxation in a fixed cell, 5 runs (48 atoms, spin-polarised, cell with vacuum): from 2.8 min (32 k-points, 7 steps) to 11 min (32 k-points, 6 steps) on 16 vCPUs, summing to 40 min.", "r²SCAN relaxation in a fixed cell (96 atoms, 18 k-points, spin-polarised, cell with vacuum, 6 steps): 22 min on 32 vCPUs (Intel Xeon).", "r²SCAN single point, 10 runs (spin-polarised): from 54 s (16 atoms, 924 k-points) to 15 min (96 atoms, 32 k-points, cell with vacuum) on 16 vCPUs, summing to 57 min.", "Together these used 39 vCPU-hours.", "These runs were for 6 cuts of its faces together."]}}